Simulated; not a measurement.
{"formula": "Na2LiAlF6", "space_group": "P2_1/c", "property": "infrared spectrum", "method": {"name": "r²SCAN, from the harmonic vibrations at Γ and the Born charges", "program": "dft", "known_error": "In our tests of r²SCAN on 200 measured infrared and Raman lines of 41 crystals, half of the frequencies were within 1.6% and nine in ten within 7%, soft ones worst, but no intensity was compared with a measurement."}, "notes": ["By symmetry, the optical modes are 12Ag + 12Bg, seen in Raman spectra alone; and 17Au + 16Bu, seen in infrared spectra alone.", "Only a few kinds of bond are examined in naming a mode's motion, so it may also stretch others.", "The lines are at their harmonic, transverse frequencies. Stability away from Γ wasn't calculated. Intensities are areas, averaged over directions and for a mole of the formula as it's written. A relative one has the largest as 100, and is null where symmetry forbids the line. Brackets give the direction of the field that is absorbed. Only the main shares of the kinetic energy are given.", "The remaining notes are on the crystal's structure and ground state.", "The gap of a halide in r²SCAN is typically 25 to 35% too narrow, by our tests."], "caution": "Some of these results are doubtful; see the notes after them.", "structure": {"cell": {"a": 5.222, "b": 5.338, "c": 9.063, "beta": 125.05}, "sites": [["Na", "4e", 0.239, 0.0468, 0.7497], ["Li", "2a", 0, 0, 0], ["Al", "2d", 0.5, 0, 0.5], ["F", "4e", 0.1816, 0.1935, 0.4605], ["F", "4e", 0.2674, 0.7225, 0.457], ["F", "4e", 0.3432, 0.0217, 0.2636]], "relaxed_in": "r²SCAN", "starting_structure": "a measured one from the Crystallography Open Database"}, "values": {"infrared_active_lines": 33, "strongest_line_cm-1": 588, "its_intensity_km_per_mol": 322, "total_intensity_km_per_mol": 2551, "highest_polar_longitudinal_frequency_cm-1": 699, "lines": [{"frequency_cm-1": 95, "symmetry": "Ag", "relative_intensity": null, "raman_active": true, "kinetic_energy": "F 93%", "motion": "turns AlF₆ groups"}, {"frequency_cm-1": 99, "symmetry": "Au (∥ b)", "relative_intensity": 3, "raman_active": false, "kinetic_energy": "F 51%, Na 36%", "motion": "shifts AlF₆ groups"}, {"frequency_cm-1": 112, "symmetry": "Bu (⊥ b)", "relative_intensity": 11, "raman_active": false, "kinetic_energy": "F 59%, Na 26%", "motion": "shifts AlF₆ groups"}, {"frequency_cm-1": 120, "symmetry": "Bg", "relative_intensity": null, "raman_active": true, "kinetic_energy": "F 98%", "motion": "turns AlF₆ groups"}, {"frequency_cm-1": 124, "symmetry": "Bg", "relative_intensity": null, "raman_active": true, "kinetic_energy": "F 93%", "motion": "turns AlF₆ groups"}, {"frequency_cm-1": 129, "symmetry": "Ag", "relative_intensity": null, "raman_active": true, "kinetic_energy": "Na 53%, F 47%"}, {"frequency_cm-1": 145, "symmetry": "Bg", "relative_intensity": null, "raman_active": true, "kinetic_energy": "F 57%, Na 43%", "motion": "turns AlF₆ groups"}, {"frequency_cm-1": 146, "symmetry": "Au (∥ b)", "relative_intensity": 0, "raman_active": false, "kinetic_energy": "Na 82%"}, {"frequency_cm-1": 147, "symmetry": "Ag", "relative_intensity": null, "raman_active": true, "kinetic_energy": "F 66%, Na 34%", "motion": "turns AlF₆ groups"}, {"frequency_cm-1": 162, "symmetry": "Bu (⊥ b)", "relative_intensity": 20, "raman_active": false, "kinetic_energy": "Na 71%, F 24%"}, {"frequency_cm-1": 170, "symmetry": "Au (∥ b)", "relative_intensity": 15, "raman_active": false, "kinetic_energy": "Na 48%, F 44%"}, {"frequency_cm-1": 176, "symmetry": "Bg", "relative_intensity": null, "raman_active": true, "kinetic_energy": "Na 76%, F 24%"}, {"frequency_cm-1": 180, "symmetry": "Ag", "relative_intensity": null, "raman_active": true, "kinetic_energy": "Na 63%, F 37%"}, {"frequency_cm-1": 180, "symmetry": "Bu (⊥ b)", "relative_intensity": 42, "raman_active": false, "kinetic_energy": "Na 55%, F 36%"}, {"frequency_cm-1": 181, "symmetry": "Au (∥ b)", "relative_intensity": 11, "raman_active": false, "kinetic_energy": "F 66%, Al 17%, Na 16%", "motion": "shifts AlF₆ groups"}, {"frequency_cm-1": 193, "symmetry": "Bu (⊥ b)", "relative_intensity": 34, "raman_active": false, "kinetic_energy": "Na 48%, F 44%"}, {"frequency_cm-1": 206, "symmetry": "Ag", "relative_intensity": null, "raman_active": true, "kinetic_energy": "Na 68%, F 32%"}, {"frequency_cm-1": 210, "symmetry": "Bg", "relative_intensity": null, "raman_active": true, "kinetic_energy": "Na 92%"}, {"frequency_cm-1": 210, "symmetry": "Au (∥ b)", "relative_intensity": 28, "raman_active": false, "kinetic_energy": "Na 48%, F 47%"}, {"frequency_cm-1": 223, "symmetry": "Ag", "relative_intensity": null, "raman_active": true, "kinetic_energy": "Na 72%, F 28%"}, {"frequency_cm-1": 229, "symmetry": "Au (∥ b)", "relative_intensity": 0, "raman_active": false, "kinetic_energy": "F 92%", "motion": "bends AlF₆ groups"}, {"frequency_cm-1": 232, "symmetry": "Bg", "relative_intensity": null, "raman_active": true, "kinetic_energy": "Na 69%, F 31%"}, {"frequency_cm-1": 239, "symmetry": "Bu (⊥ b)", "relative_intensity": 2, "raman_active": false, "kinetic_energy": "F 89%", "motion": "bends AlF₆ groups"}, {"frequency_cm-1": 245, "symmetry": "Au (∥ b)", "relative_intensity": 2, "raman_active": false, "kinetic_energy": "F 74%, Na 15%", "motion": "bends AlF₆ groups"}, {"frequency_cm-1": 259, "symmetry": "Au (∥ b)", "relative_intensity": 0, "raman_active": false, "kinetic_energy": "F 78%", "motion": "bends AlF₆ groups"}, {"frequency_cm-1": 260, "symmetry": "Bu (⊥ b)", "relative_intensity": 10, "raman_active": false, "kinetic_energy": "F 67%, Na 30%", "motion": "bends AlF₆ groups"}, {"frequency_cm-1": 271, "symmetry": "Bu (⊥ b)", "relative_intensity": 0, "raman_active": false, "kinetic_energy": "F 93%", "motion": "bends AlF₆ groups"}, {"frequency_cm-1": 305, "symmetry": "Au (∥ b)", "relative_intensity": 18, "raman_active": false, "kinetic_energy": "Li 68%, F 22%"}, {"frequency_cm-1": 309, "symmetry": "Ag", "relative_intensity": null, "raman_active": true, "kinetic_energy": "F 98%", "motion": "bends AlF₆ groups"}, {"frequency_cm-1": 315, "symmetry": "Bu (⊥ b)", "relative_intensity": 24, "raman_active": false, "kinetic_energy": "Li 66%, F 25%"}, {"frequency_cm-1": 320, "symmetry": "Au (∥ b)", "relative_intensity": 2, "raman_active": false, "kinetic_energy": "Li 63%, F 23%"}, {"frequency_cm-1": 323, "symmetry": "Bg", "relative_intensity": null, "raman_active": true, "kinetic_energy": "F 95%", "motion": "bends AlF₆ groups"}, {"frequency_cm-1": 326, "symmetry": "Bu (⊥ b)", "relative_intensity": 87, "raman_active": false, "kinetic_energy": "Li 85%"}, {"frequency_cm-1": 333, "symmetry": "Au (∥ b)", "relative_intensity": 78, "raman_active": false, "kinetic_energy": "Li 75%, F 18%"}, {"frequency_cm-1": 346, "symmetry": "Ag", "relative_intensity": null, "raman_active": true, "kinetic_energy": "F 100%", "motion": "bends AlF₆ groups"}, {"frequency_cm-1": 348, "symmetry": "Bu (⊥ b)", "relative_intensity": 78, "raman_active": false, "kinetic_energy": "Li 67%, F 21%"}, {"frequency_cm-1": 353, "symmetry": "Ag", "relative_intensity": null, "raman_active": true, "kinetic_energy": "F 100%", "motion": "bends AlF₆ groups"}, {"frequency_cm-1": 355, "symmetry": "Bg", "relative_intensity": null, "raman_active": true, "kinetic_energy": "F 99%", "motion": "bends AlF₆ groups"}, {"frequency_cm-1": 356, "symmetry": "Bg", "relative_intensity": null, "raman_active": true, "kinetic_energy": "F 100%", "motion": "bends AlF₆ groups"}, {"frequency_cm-1": 393, "symmetry": "Ag", "relative_intensity": null, "raman_active": true, "kinetic_energy": "F 100%", "motion": "stretches Al–F antisymmetrically"}, {"frequency_cm-1": 399, "symmetry": "Ag", "relative_intensity": null, "raman_active": true, "kinetic_energy": "F 100%", "motion": "stretches Al–F antisymmetrically"}, {"frequency_cm-1": 399, "symmetry": "Bg", "relative_intensity": null, "raman_active": true, "kinetic_energy": "F 100%", "motion": "stretches Al–F antisymmetrically"}, {"frequency_cm-1": 400, "symmetry": "Au (∥ b)", "relative_intensity": 2, "raman_active": false, "kinetic_energy": "F 69%, Al 20%", "motion": "bends AlF₆ groups"}, {"frequency_cm-1": 405, "symmetry": "Bu (⊥ b)", "relative_intensity": 4, "raman_active": false, "kinetic_energy": "F 67%, Al 18%, Li 15%", "motion": "bends AlF₆ groups"}, {"frequency_cm-1": 409, "symmetry": "Bu (⊥ b)", "relative_intensity": 3, "raman_active": false, "kinetic_energy": "F 67%, Al 22%", "motion": "bends AlF₆ groups"}, {"frequency_cm-1": 424, "symmetry": "Au (∥ b)", "relative_intensity": 0, "raman_active": false, "kinetic_energy": "F 70%, Li 18%", "motion": "bends AlF₆ groups"}, {"frequency_cm-1": 425, "symmetry": "Bu (⊥ b)", "relative_intensity": 3, "raman_active": false, "kinetic_energy": "F 63%, Li 24%", "motion": "bends AlF₆ groups"}, {"frequency_cm-1": 447, "symmetry": "Au (∥ b)", "relative_intensity": 0, "raman_active": false, "kinetic_energy": "F 68%, Li 29%", "motion": "bends AlF₆ groups"}, {"frequency_cm-1": 477, "symmetry": "Bg", "relative_intensity": null, "raman_active": true, "kinetic_energy": "F 97%", "motion": "stretches Al–F antisymmetrically"}, {"frequency_cm-1": 551, "symmetry": "Bg", "relative_intensity": null, "raman_active": true, "kinetic_energy": "F 99%", "motion": "stretches Al–F symmetrically"}, {"frequency_cm-1": 560, "symmetry": "Ag", "relative_intensity": null, "raman_active": true, "kinetic_energy": "F 100%", "motion": "stretches Al–F symmetrically"}, {"frequency_cm-1": 588, "symmetry": "Au (∥ b)", "relative_intensity": 98, "raman_active": false, "kinetic_energy": "Al 58%, F 40%", "motion": "stretches Al–F antisymmetrically"}, {"frequency_cm-1": 588, "symmetry": "Bu (⊥ b)", "relative_intensity": 100, "raman_active": false, "kinetic_energy": "Al 57%, F 42%", "motion": "stretches Al–F antisymmetrically"}, {"frequency_cm-1": 591, "symmetry": "Bu (⊥ b)", "relative_intensity": 73, "raman_active": false, "kinetic_energy": "Al 58%, F 40%", "motion": "stretches Al–F antisymmetrically"}, {"frequency_cm-1": 607, "symmetry": "Au (∥ b)", "relative_intensity": 5, "raman_active": false, "kinetic_energy": "Al 59%, F 36%", "motion": "stretches Al–F antisymmetrically"}, {"frequency_cm-1": 611, "symmetry": "Bu (⊥ b)", "relative_intensity": 36, "raman_active": false, "kinetic_energy": "Al 61%, F 35%", "motion": "stretches Al–F antisymmetrically"}, {"frequency_cm-1": 642, "symmetry": "Au (∥ b)", "relative_intensity": 0, "raman_active": false, "kinetic_energy": "Al 62%, F 32%", "motion": "stretches Al–F antisymmetrically"}]}, "ground_state": {"method": "r²SCAN", "program": "dft", "energy_above_hull_meV_per_atom": 0, "magnetic_order": "none"}, "notes_on_the_results": {"notes": ["The second strongest line, at 588 cm⁻¹, is 98% as strong as the strongest, so a small error could make them change places.", "The Born charges, as means over directions and each element's atoms, are 1.07 for Na, 1.10 for Li, 2.72 for Al and −0.99 for F.", "The remaining notes are on the crystal's structure and ground state.", "Learned potentials relaxed some other structures of this formula and put them higher, and DFT didn't calculate them, so one may still be lower."]}, "run_times": {"this_property": ["r²SCAN DFPT Γ-point phonons, permittivity and Born charges with their ground state (20 atoms, 48 k-points, further k-points of its own for the field's response): 36 s on 16 vCPUs (Intel Xeon)."]}}